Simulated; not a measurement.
{"formula": "NbSeCl3", "space_group": "P2/c", "property": "point defect", "of": {"defect": "Br on Cl's site", "site": ["Cl", "4g", 0.3612, 0.2905, 0.0673]}, "method": {"name": "HSE06 supercell at one k-point, with the atoms held where r²SCAN+rVV10 left them after a search in PBEsol, and corrected for its size", "program": "VASP 6.6.1, with our DFT code for the band gap and the permittivities, and pydefect 0.10.1 for the correction"}, "notes": ["Charges from +2 to −2 were calculated, in a supercell of 80 atoms whose images lie 13.4 Å apart. There, at one mean-value k-point, away from Γ, VASP relaxed 16 defect structures with PBEsol, and then, with r²SCAN+rVV10, the best at each charge that the defect held. A relaxation stops, often at its first step in the second functional, once it is predicted to gain under 4 meV more in the first or 8 meV in the second, and that gain is counted. One that runs out of steps may have up to 50 meV left. The size correction (after Kumagai and Oba) uses a static permittivity of 4.6 to 8.7 by axis. Of three sites it is on the one that is lowest at a charge of 0, by 0.05 and 0.07 eV in PBEsol. Its other charges were started only there, and on another site its levels may differ.", "VASP then ran HSE06 on one of the defect's structures and on the perfect cell, with the atoms held. Those are the states that were stable in r²SCAN or might become so, and the hybrid hasn't tested any other charge. The valence-band top is the perfect cell's highest level, moved by r²SCAN's step from its k-point to the true top, and the gap of 1.8 eV is HSE06's by our DFT code.", "An electron that might trap itself beside it wasn't sought. Only the nearest neighbours are listed, so longer bonds may be left out."], "caution": "The crystal's structure or ground state is in some doubt; see the notes after the results.", "structure": {"cell": {"a": 6.255, "b": 6.715, "c": 11.932, "beta": 98.67}, "sites": [["Nb", "4g", 0.0732, 0.145, 0.1459], ["Se", "4g", 0.1719, 0.429, 0.3016], ["Cl", "4g", 0.1563, 0.1793, 0.5446], ["Cl", "4g", 0.2508, 0.0507, 0.8046], ["Cl", "4g", 0.3612, 0.2905, 0.0673]], "relaxed_in": "r²SCAN+rVV10", "starting_structure": "a measured one from the Crystallography Open Database"}, "values": {"host_band_gap_eV": 1.81, "stable_charges": [0], "transition_levels": []}, "ground_state": {"method": "r²SCAN+rVV10", "program": "our DFT code", "energy_above_hull_meV_per_atom": 0, "magnetic_order": "none"}, "notes_on_the_results": {"notes": ["The defect is neutral at every Fermi level, with no level found in the gap. No positive state was found to be stable in the gap. No negative state was found to be stable in the gap.", "Counting from the valence-band top, the study from r²SCAN+rVV10's energies, in the same gap, has no level in the gap.", "At a charge of 0, it has 1 Nb at 2.53 Å, where Cl had 1 Nb at 2.36 Å.", "The remaining notes are on the crystal's structure and ground state.", "At its size, the gap in r²SCAN+rVV10 is typically 20 to 40% too narrow, by our tests, and can be under half the real one."], "on_the_method": {"known_error": "This sort of defect wasn't checked systematically, but donors' levels deeper than 0.1 eV were 0.3 eV from measured ones on average, and anion vacancies' 0.5 eV."}}, "run_times": {"this_property": ["Our DFT code, r²SCAN single point (20 atoms, 24 k-points): 12 s on 4 vCPUs (AMD EPYC).", "Our DFT code, r²SCAN single point (20 atoms, 90 k-points): 11 s on 16 vCPUs (AMD EPYC).", "Our DFT code, r²SCAN single point with band energies, 2 runs (20 atoms, 24 k-points): 15 s (bands at 33 k-points) and 19 s (bands at 76 k-points) on 16 vCPUs (AMD EPYC).", "Our DFT code, r²SCAN single point with band energies (20 atoms, 24 k-points, bands at 8 k-points): 16 s on 4 vCPUs (AMD EPYC).", "Our DFT code, HSE06 single point with band energies (20 atoms, 36 k-points, bands at 2 k-points): 4.6 min on 32 vCPUs (AMD EPYC).", "Our DFT code, r²SCAN single point with band energies (20 atoms, 50 k-points, bands at 4 k-points): 8 s on 16 vCPUs (AMD EPYC).", "Our DFT code, r²SCAN DFPT Γ-point phonons, permittivity and Born charges with their ground state (20 atoms, 48 k-points, further k-points of its own for the field's response): 2.5 min on 16 vCPUs (AMD EPYC).", "pydefect, finite-size charge corrections, 11 runs: 2 to 3 s each on 4 vCPUs, summing to 26 s.", "Its runs, timed or not, include those on the perfect crystal, and the semilocal search for the defect's structures."]}}